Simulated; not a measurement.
{"formula": "AgScO2", "space_group": "R-3m", "property": "point defect", "of": {"defect": "Sc on Ag's site"}, "method": {"name": "r²SCAN supercell at one k-point, searched from several starting structures in PBEsol, corrected for its size, and set against HSE06's band edges", "program": "VASP 6.6.1, with our DFT code for the band edges and the permittivity, and pydefect 0.10.1 for the correction", "known_error": "This sort of defect wasn't checked systematically, but donors' levels deeper than 0.1 eV were 0.4 eV from measured ones on average, and anion vacancies' 0.6 eV; formation energies were 0.5 eV off for Schottky and Frenkel pairs, nearly all in halides, and a like calculation of neutral oxygen vacancies was 0.8 eV off."}, "notes": ["Charges from +2 to −4 were calculated, in a supercell of 64 atoms whose images lie 9.7 Å apart. There, at one mean-value k-point, away from Γ, VASP relaxed 22 defect structures with PBEsol, and then, with r²SCAN, the best at each charge that the defect held. A relaxation stops, often at its first step in the second functional, once it is predicted to gain under 4 meV more in the first or 8 meV in the second, and that gain is counted. One that runs out of steps may have up to 50 meV left. The size correction (after Kumagai and Oba) uses a static permittivity of 8.4 to 14.1 by axis.", "Where Sc has a partly filled d or f shell, its levels are less sure, since r²SCAN misplaces such a shell.", "The remaining notes are on the crystal's structure and ground state.", "r²SCAN puts Cu's and Ag's filled d levels too high, so such a compound's gap is typically 0.8 to 1.5 eV too narrow, and can close."], "caution": "Some of these results are doubtful; see the notes after them.", "structure": {"cell": {"a": 3.204, "c": 18.604}, "sites": [["Ag", "3a", 0, 0, 0], ["Sc", "3b", 0, 0, 0.5], ["O", "6c", 0, 0, 0.1116]], "relaxed_in": "r²SCAN", "starting_structure": "a calculated one from the Materials Project"}, "values": {"host_band_gap_eV": 3.51, "stable_charges": [2, 1, 0, -1], "transition_levels": [{"charges": "+2/+1", "above_valence_band_eV": 2.0, "below_conduction_band_eV": 1.52}, {"charges": "+1/0", "above_valence_band_eV": 2.49, "below_conduction_band_eV": 1.02}, {"charges": "0/-1", "above_valence_band_eV": 3.38, "below_conduction_band_eV": 0.13}], "formation_energy_with_fermi_level_at_valence_band_top_eV": {"+2": 2.18, "+1": 4.17, "0": 6.67, "-1": 10.05, "-2": 14.35}, "formation_energy_with_fermi_level_in_mid_gap_eV": 5.69, "growth_for_these_energies": {"chemical_potentials_from_elements_at_0_K_eV": {"Sc": -8.6, "Ag": 0.0}, "in_equilibrium_with": ["elemental Ag", "solid Sc₂O₃ from the Materials Project"]}, "unpaired_electrons": {"+2": 0, "+1": 1, "0": 0, "-1": 1}, "capture_of_a_carrier": {"charge_before": 1, "captures": "hole", "zero_phonon_line_eV": 2.0, "relaxation_energy_eV": 0.41, "mean_phonon_energy_meV": 45, "huang_rhys_factor": null, "classical_barrier_to_nonradiative_capture_eV": 1.56, "emission_peak_if_radiative_eV": 1.59, "emission_width_at_300_K_eV": 0.38}}, "ground_state": {"method": "r²SCAN", "program": "our DFT code", "energy_above_hull_meV_per_atom": 0, "magnetic_order": "none"}, "notes_on_the_results": {"notes": ["Aligned by the mean electrostatic potential, HSE06's valence-band top lies 0.61 eV below r²SCAN's, and its conduction-band bottom 0.39 eV above r²SCAN's, whose gap is 2.51 eV with the supercell's settings. Unless it is said below, a deep level stays put while those edges move, so its depth changes by that edge's shift.", "At a charge of +2, it has 2 O at 1.95 Å, where Ag had 2 O at 2.08 Å, and lies 0.6 Å off the site. At a charge of +1, with one unpaired electron and 42% of the atoms' spin on one Sc, it has 2 O at 1.98 Å, where Ag had 2 O at 2.08 Å. At a charge of 0, it has 2 O at 2.00 Å, where Ag had 2 O at 2.08 Å. At a charge of −1, with one unpaired electron and 59% of the atoms' spin on one Sc, it has 2 O at 2.04 Å, where Ag had 2 O at 2.08 Å.", "By these energies the crystal can't form from O₂ at 1000 K and 1 bar (−1.10 eV for O), so the growth that needs the least of that gas is taken, whether or not it is the best.", "At a charge of +1 the defect can capture a hole from the valence-band top, which frees 2.00 eV. The atoms then move, by 5.2 amu^½ Å in mass-weighted distance, and give 0.41 eV to phonons, so the emission peaks at 1.59 eV. Of that relaxation, 0.20 eV is the correction for the cell's size, mostly for the ions' polarisation beyond it. The motion and its forces are only those within the cell. By the forces that set off that motion, the phonons' mean energy is 45 meV, and so the Huang–Rhys factor is 9.1. That makes the band 0.32 eV wide at half its height in the cold, and 0.38 eV at 300 K. The two states' parabolas cross 1.6 eV up, which is the classical barrier to capture without light. Any error in HSE06's gap passes into these energies. Stiff modes rule the phonons' mean energy, and far softer ones the atoms' motion, so that Huang–Rhys factor can't be trusted. In our tests in GaN, this method's emission peaks were 0.15 to 0.9 eV too low.", "These numbers aren't settled, and are only for information. With the Fermi level at the valence-band top, the formation energy came out at 22.04 eV at a charge of −4.", "With the Fermi level at the valence-band top, the formation energy is 18.10 eV at a charge of −3. By these runs that charge is never stable, and in a larger cell the defect may not keep it.", "At a charge of −2, where it isn't stable, the last carriers may be the band's own, which only so small a cell holds near the defect. The level (0/−1) lies inside r²SCAN's own conduction band, and would leave the gap if it moved with that edge to HSE06's. Only the nearest neighbours are listed, so longer bonds may be left out. HSE06 often makes so wide a gap too narrow, by a few tenths of an eV or, in the widest, by over 2 eV, so levels may lie further from one edge or both than is given, and one just inside the true gap may be missed. The edges' error also passes into the formation energies of charged states, and of those with a shallow or localised carrier."]}, "run_times": {"this_property": ["Our DFT code, r²SCAN single point (4 atoms, 196 k-points): 5 s on 4 vCPUs (AMD EPYC).", "Our DFT code, HSE06 single point with band energies, 2 runs (4 atoms, 196 k-points): 13 s (bands at 1 k-point) and 21 s (bands at 2 k-points) on 16 vCPUs (AMD EPYC).", "Our DFT code, r²SCAN single point with band energies (4 atoms, 432 k-points, bands at 4 k-points): 6 s on 4 vCPUs (AMD EPYC).", "Our DFT code, r²SCAN DFPT Γ-point phonons, permittivity and Born charges with their ground state (4 atoms, 196 k-points, further k-points of its own for the field's response): 20 s on 4 vCPUs (AMD EPYC).", "pydefect, finite-size charge corrections, 28 runs: 2 to 4 s each on 4 vCPUs (AMD EPYC), summing to 79 s.", "Its runs, timed or not, include those on the perfect crystal, and any on an element, but not those behind its hull of competing phases."]}}